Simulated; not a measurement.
{"formula": "CaBiTiO5", "space_group": "P2_1/c", "property": "lattice thermal conductivity", "of": {"temperature_K": 300}, "method": {"name": "harmonic phonons by finite displacements in r²SCAN", "program": "Our DFT code for the forces and phonopy 4.13 for the interpolation, with our own scripts for the force constants and sums", "known_error": "In our tests of r²SCAN, 11 of 136 crystals with a measured structure had an imaginary mode, and in 7 crystals whose lowest mode was at 20i to 73i cm⁻¹, VASP's lay within 9 cm⁻¹ of it."}, "notes": ["The electrons are smeared by 0.15 eV, which weakens any anomaly that comes from the Fermi surface.", "In a metal an imaginary mode can depend on the functional: in our test on a compound without moments, one of about 70i cm⁻¹ in r²SCAN was a real 75 in PBEsol.", "The k-points can move a metal's low modes far: in our tests a denser mesh raised one by half in one metal, and made a large imaginary one real in another.", "Wavevectors q are in the reciprocal axes of the conventional cell.", "The vibrations are calculated without spin–orbit coupling, which can shift them with such heavy atoms."], "caution": "Some of these results are doubtful; see the notes after them.", "values": {"conductivity_W_per_m_K": null}, "structure": {"cell": {"a": 5.802, "b": 10.778, "c": 8.561, "beta": 107.77}, "sites": [["Ca", "4e", 0.0332, 0.0978, 0.1758], ["Bi", "4e", 0.4747, 0.1017, 0.8448], ["Ti", "4e", 0.3774, 0.6188, 0.053], ["O", "4e", 0.2164, 0.7336, 0.5077], ["O", "4e", 0.2263, 0.5373, 0.1818], ["O", "4e", 0.2775, 0.036, 0.0101], ["O", "4e", 0.3367, 0.2071, 0.3426], ["O", "4e", 0.352, 0.541, 0.853]], "relaxed_in": "r²SCAN", "starting_structure": "a calculated one from the Materials Project"}, "ground_state": {"method": "r²SCAN", "program": "our DFT code", "energy_above_hull_meV_per_atom": 137, "magnetic_order": "none"}, "notes_on_the_results": {"notes": ["No conductivity was calculated, since the Boltzmann equation needs every phonon to be real.", "The imaginary modes weren't calculated again with more k-points, although too few can make one where the bands are steep.", "There are imaginary modes at 8 of the 8 wavevectors that were calculated. The lowest calculated mode is 428i cm⁻¹ at q = (1/2, 0, 0). It has 97% of its kinetic energy on O. O moves furthest. So the crystal, as calculated, would distort at 0 K.", "The remaining notes are on the crystal's structure and ground state.", "Learned potentials relaxed some other structures of this formula and put them higher, and DFT didn't calculate them, so one may still be lower.", "The ground state's Fermi level lies about 0.5 eV above a gap of about 0.9 eV, with 4 electrons between them for every 32 atoms, and about 0.6 eV below a gap of about 2.7 eV, with 4 holes between them for every 32 atoms."]}, "run_times": {"this_property": ["Our DFT code, r²SCAN single point, 217 runs: from 21 s (32 atoms, 96 k-points) to 6.2 min (64 atoms, 48 k-points) on 16 vCPUs, summing to 7.0 h.", "phonopy, phonon spectrum and thermal properties from given force constants (32 atoms): 4 s on 4 vCPUs (Intel Xeon).", "phonopy, phonon density of states from given force constants (32 atoms): 3 s on 4 vCPUs (Intel Xeon).", "Together these used 111 vCPU-hours."]}}